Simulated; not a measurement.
{"material": "I-42m Zr₃GeO₈(101) on P-6m2 WC(11-20)", "what": "A dielectric film's permittivity, and the inverse capacitance of its ideal interface, calculated in r²SCAN+rVV10", "check_against_measurements": "The interface capacitance from this method failed its check against measurements, so it is only an ideal, abrupt interface's and shouldn't be taken for a real device's. On six measured capacitors it did worse than guessing, being about 60 m²/F too low for two of amorphous Al₂O₃, for which sapphire stood in, and from 7 too low to 9 too high for the others. The permittivities were far better than guessing, but also missed the bars that were set beforehand: the static one through a few crystals with soft modes, and the electronic one narrowly.", "cell": {"method": "Both lattices are from r²SCAN+rVV10 in VASP, and the electrode is strained to fit the film. This is the pair's smallest fit, whose faces needn't be those that would grow. The learned potential PET-MAD, with D3's dispersion, relaxed 48 placings and chose the endings and how the two lie. r²SCAN+rVV10 in our DFT code then relaxed the stack to 0.01 eV/Å, within any symmetry that it nearly had, and with the electrode's last 3 Å held where that potential left it. The DFT runs have no spin. It wasn't searched for unstable modes, and nothing tests whether the two would react.", "film": {"bulk_lattice_lengths_A": [5.009, 5.009, 10.454], "atoms": 120, "thickness_between_outer_atoms_A": 22.4, "plane_at_the_interface_before_relaxing": "2 Zr and 2 O"}, "electrode": {"bulk_lattice_lengths_A": [2.905, 2.905, 2.833], "atoms": 56, "thickness_between_outer_atoms_A": 8.6, "plane_at_the_interface_before_relaxing": "4 W and 4 C", "strain_in_the_plane": "+2.3% and −0.4%"}, "shortest_distance_across": "2.01 Å, from the electrode's W to the film's O"}, "definitions": "The permittivity is along the film's normal. For a film of thickness t, 1/C per area is t/(ε ε₀) plus this one interface's inverse capacitance, and a capacitor's other interface adds its own. t counts from where the film would begin if all its atoms had the density of its middle, and each Å by which that plane is moved into the film adds 11.29/ε m²/F. A negative value only means that the film acts thinner than t. The added oxide thickness is the same quantity in Å of SiO₂. The electrode's imperfect screening is included. A small part of that, the Fermi level's rise within its bands, was worked out from its levels outside the program. Here t counts from 1.27 Å above the electrode's highest atom. Our DFT code's own output counts t from the input's dielectric_boundary, midway between the two sides, and lacks that small part, so it prints another value.", "with_relaxed_ions": {"method": "r²SCAN+rVV10, on 5×3 k-points with 0.15 eV of Gaussian smearing. A charged sheet over the film draws in 3×10¹² electrons per cm², and the values come from a straight line through the potential's change in the film. The ions relax in its field, at 0 K, with the film free along its normal and in shear but clamped in its plane. Constant forces cancel those that the first relaxation left.", "program": "Our DFT code (PAW, 500 eV)", "known_error": "The permittivity was a median of 4% from measurements at room temperature, on 39 crystals, but four of the five measured above 30 came out 18 to 110% too high. The inverse capacitance failed its check, and in trials on about 40 stacks a thicker film, a tighter relaxation or an electrode's finer k-mesh moved it by up to 0.8 m²/F, but for one that then fell into another structure.", "warnings": ["Some of these results are doubtful; see the notes after them."], "errors_from_the_lines_bend_and_any_leak_alone": {"permittivity": 0.4, "inverse_capacitance_m2_per_F": 0.08}, "static_permittivity": 26.4, "inverse_interface_capacitance_m2_per_F": 0.3, "added_oxide_thickness_A": 0.1, "notes_on_the_results": {"warnings": ["The gate stack's results may be inaccurate because the permittivity varies by 1.7% near the middle of the film. Use a thicker film of one material."]}}, "with_frozen_ions": {"method": "r²SCAN+rVV10, on 5×3 k-points with 0.15 eV of Gaussian smearing. A charged sheet over the film draws in 3×10¹² electrons per cm², and the values come from a straight line through the potential's change in the film. The ions are frozen.", "program": "Our DFT code (PAW, 500 eV)", "known_error": "The permittivity was 5% too high on average, against 36 measured crystals. This inverse capacitance wasn't compared with measurements. A k-mesh twice as fine moved it by up to 0.3 m²/F on ten electrodes. VASP repeated it within 0.5 on five of the six stacks that had a value in both codes.", "errors_from_the_lines_bend_and_any_leak_alone": {"permittivity": 0.01, "inverse_capacitance_m2_per_F": 0.07}, "electronic_permittivity": 4.86, "inverse_interface_capacitance_m2_per_F": -1.1, "added_oxide_thickness_A": -0.4}, "bulk_crystal": {"method": "The dielectric response of the film's bulk crystal in r²SCAN+rVV10, along the film's normal, at 0 K and in a fixed cell", "program": "our DFT code", "known_error": "Against measurements, the electronic value was 5% too high on average (41 crystals). The static one was a median of 5% off (43), but up to 60% too high where a mode is soft, and over three times too high in rutile.", "pressure_at_this_lattice_GPa": -0.3, "static_permittivity": 24.4, "electronic_permittivity": 4.86}, "structure": {"about": "As relaxed above. The first 120 atoms are the film's.", "cell_in_the_plane_A": [[5.009, 0.0], [0.0, 11.592]], "symbols": "O Ge O O Zr O O Zr O O Zr O O Ge O O Zr O O Zr O O Zr O O Ge O O Zr O O Zr O O Zr O O Ge O O Zr O O Zr O O Zr O O Ge O O Zr O O Zr O O Zr O O Ge O O Zr O O Zr O O Zr O O Ge O O Zr O O Zr O O Zr O O Ge O O Zr O O Zr O O Zr O O Ge O O Zr O O Zr O O Zr O O Ge O O Zr O O Zr O O Zr O W C W C W C W C W C W C W C W C W C W C W C W C W C W C W C W C W C W C W C W C W C W C W C W C W C W C W C W C", "positions_A": "0.86 0.43 38.37; 1.87 1.47 37.46; 1.37 3.15 37.26; 3.89 3.94 37.19; 2.38 5.05 36.85; 3.50 1.24 36.91; 0.93 0.98 35.88; 4.77 2.95 35.74; 0.82 4.78 35.39; 3.34 4.39 34.77; 2.29 0.48 34.37; 3.83 1.77 34.14; 1.23 2.62 33.90; 2.26 3.97 33.41; 1.22 5.28 32.81; 1.27 0.34 32.63; -0.26 1.66 32.27; 3.38 3.58 32.08; 0.76 3.13 31.28; -0.23 5.05 31.12; 3.27 1.22 30.92; 0.86 0.76 30.14; 2.24 2.70 29.95; 3.79 3.97 29.53; 1.21 4.83 29.44; -0.23 0.37 28.80; 3.71 1.68 28.24; 1.29 2.54 28.14; -0.28 3.79 27.73; 0.83 0.00 27.42; 0.75 5.28 26.78; 2.28 1.46 26.53; 3.26 3.37 26.38; 0.86 2.92 25.60; 2.22 4.86 25.43; 1.30 0.39 24.93; 3.72 1.25 24.82; -0.20 2.53 24.24; 3.74 3.84 23.70; 1.31 4.71 23.59; 2.34 0.22 23.16; 0.88 2.18 22.86; 3.32 1.70 22.17; 2.32 3.62 21.97; 3.29 5.54 21.87; 0.96 5.11 20.97; -0.12 1.25 20.85; 1.42 2.49 20.32; 3.85 3.39 20.32; -0.14 4.68 19.60; 0.98 0.03 19.36; 3.71 1.00 19.10; 2.54 2.55 18.53; 1.23 4.40 18.43; 3.84 4.11 17.91; 4.65 0.08 17.47; 1.00 1.74 17.40; 3.55 1.86 16.62; 0.21 3.39 16.49; 2.04 4.31 16.08; 3.30 6.28 38.35; 4.31 7.30 37.41; 3.83 8.98 37.23; 1.33 9.70 37.13; -0.15 10.87 36.84; 0.90 7.01 36.76; 3.38 6.80 35.84; 2.25 8.79 35.68; 3.28 10.64 35.40; 0.82 10.24 34.69; -0.15 6.26 34.45; 1.31 7.61 34.09; 3.70 8.48 33.86; 4.75 9.80 33.34; 3.69 11.11 32.76; 3.80 6.12 32.73; 2.31 7.45 32.27; 0.84 9.40 31.99; 3.25 8.95 31.23; 2.27 10.88 31.04; 0.77 6.99 30.98; 3.35 6.51 30.25; -0.20 8.49 30.00; 1.28 9.80 29.47; 3.70 10.67 29.36; 2.28 6.14 28.89; 1.20 7.43 28.33; 3.79 8.29 28.24; 2.31 9.59 27.70; 3.35 5.75 27.53; 3.25 11.12 26.71; -0.24 7.21 26.64; 0.74 9.15 26.46; 3.31 8.66 25.77; -0.18 10.68 25.47; 3.78 6.12 25.03; 1.19 6.98 24.94; 2.25 8.29 24.40; 1.16 9.57 23.84; 3.75 10.45 23.74; -0.28 5.95 23.24; 3.34 7.89 23.07; 0.75 7.43 22.27; -0.26 9.38 22.19; 0.73 11.33 21.98; 3.29 10.87 21.26; 2.23 7.00 20.93; 3.73 8.33 20.65; 1.13 9.14 20.47; 2.18 10.49 19.95; 3.88 6.15 19.32; 1.51 7.16 18.83; 4.74 8.23 18.90; 3.22 9.90 18.64; 0.50 9.73 17.55; 2.58 5.86 17.45; 3.81 7.62 17.25; 1.77 7.15 16.02; 2.24 9.00 16.86; 2.98 10.86 16.34; 3.32 10.26 6.00; 4.76 0.12 6.02; 0.71 10.26 7.28; 2.37 0.12 7.31; 3.21 10.26 8.77; 4.89 0.12 8.77; 0.72 10.27 10.21; 2.39 0.12 10.22; 3.23 10.26 11.64; 4.90 0.12 11.67; 0.73 10.25 13.14; 2.41 0.14 13.16; 3.31 10.22 14.46; 4.86 0.16 14.53; 3.32 1.57 6.00; 4.76 3.01 6.02; 0.71 1.57 7.28; 2.37 3.02 7.31; 3.21 1.57 8.77; 4.89 3.02 8.77; 0.72 1.57 10.21; 2.38 3.01 10.21; 3.22 1.57 11.67; 4.87 3.01 11.65; 0.72 1.56 13.15; 2.37 2.99 13.13; 3.33 1.51 14.59; 4.73 3.07 14.41; 3.32 4.47 6.00; 4.76 5.91 6.02; 0.71 4.47 7.28; 2.37 5.91 7.31; 3.21 4.47 8.77; 4.89 5.91 8.77; 0.71 4.46 10.20; 2.38 5.92 10.21; 3.20 4.46 11.64; 4.88 5.92 11.65; 0.68 4.47 13.08; 2.36 5.93 13.10; 3.19 4.53 14.44; 4.70 5.87 14.36; 3.32 7.36 6.00; 4.76 8.81 6.02; 0.71 7.37 7.28; 2.37 8.81 7.31; 3.21 7.37 8.77; 4.89 8.81 8.77; 0.72 7.37 10.20; 2.39 8.82 10.20; 3.22 7.37 11.64; 4.90 8.81 11.65; 0.70 7.36 13.10; 2.39 8.81 13.08; 3.26 7.40 14.50; 4.78 8.80 14.36"}, "run_times": ["structure search with the learned potential PET-MAD and D3 (176 atoms): 522 s on 16 vCPUs (Intel Xeon).", "r²SCAN+rVV10 relaxation of the stack in our DFT code (176 atoms): 835 s on 32 vCPUs (AMD EPYC).", "r²SCAN+rVV10 gating of the stack with frozen ions in our DFT code (176 atoms): 597 s on 32 vCPUs (AMD EPYC).", "r²SCAN+rVV10 gating of the stack with relaxed ions in our DFT code (176 atoms): 2,282 s on 60 vCPUs (Intel Xeon).", "r²SCAN+rVV10 dielectric response of the bulk crystal in our DFT code (12 atoms): 71 s on 16 vCPUs (AMD EPYC)."]}